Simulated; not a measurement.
{"formula": "TiCoPtZn", "space_group": "F-43m", "property": "altermagnetism and spin splitting", "method": {"name": "r²SCAN", "program": "dft", "known_error": "Its classing of a given order agreed with a second analysis for all 137 antiferromagnets in our tests, so it is as sure as the calculated order and structure."}, "notes": ["The values leave out spin–orbit coupling.", "The remaining notes are on the crystal's structure and ground state.", "r²SCAN can give a metal moments that are too large, or that the real one lacks, and can choose the wrong order."], "values": {"is_altermagnet": false, "largest_spin_moment_within_a_sphere_μB": 1.6}, "structure": {"cell": {"a": 6.036}, "sites": [["Ti", "4a", 0, 0, 0], ["Co", "4c", 0.25, 0.25, 0.25], ["Pt", "4d", 0.75, 0.75, 0.75], ["Zn", "4b", 0.5, 0.5, 0.5]], "relaxed_in": "r²SCAN", "starting_structure": "a calculated one from the Alexandria database"}, "ground_state": {"method": "r²SCAN", "program": "dft", "energy_above_hull_meV_per_atom": 0, "magnetic_order": "antiferromagnetic"}, "notes_on_the_results": {"notes": ["In the calculated order, spins are opposed in 2/3 of the Co–Co pairs at 4.27 Å and in none at 6.04 Å. The real crystal's pattern can be another.", "It isn't an altermagnet, since a translation takes one spin's atoms to the other's, which makes the two spins' bands the same at every k-point. None of the orders that were searched is one."]}}